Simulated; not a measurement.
{"formula": "MnFe4Zn", "space_group": "P-3m1", "property": "relaxed structure and formation energy", "method": {"name": "r²SCAN", "program": "dft", "known_error": "On magnetic metals in our tests, it missed measured formation enthalpies by 0.08 eV per atom and volumes by 2% on average. Its competing phases and elements may have used any of our builds. Put on one zero, their energies agreed within 0.13 meV per atom in nine of ten, but about one magnetic run in fifty ended in another state."}, "notes": ["A learned potential took the relaxation's first steps, and DFT finished it. No distortion of lower symmetry was looked for, except any that an order of spins or orbitals brings, so the crystal may be unstable against one.", "The hull is built from a list of measured and predicted phases of these elements, in the same method. Most of those were relaxed by a learned potential and then loosely by DFT, which in a few left the potential's cell as it was.", "In our tests the cohesive energies of 22 transition metals missed by 0.4 eV per atom on average, and a compound carries its elements' errors in proportion.", "The states at the Fermi level are averaged over about 0.1 eV.", "A label such as Fe1 counts that element's sites, in the structure's order.", "The formation energy is relative to antiferromagnetic δ-Mn (lower in r²SCAN than its usual form), ferromagnetic bcc Fe and hcp Zn.", "Our list of phases has no other structure of this formula, so none was compared.", "r²SCAN puts the magnetic metals Cr, Fe and Co too low in energy beside many of their compounds, so one that has been made can seem unstable, most of all where that element is among its competing phases. In our tests, the formation energies of CoSb, Co₂P, Zr₂Co, HfCo₂, FeGe, FeSi and Cr₃Si lay about 0.1 to 0.2 eV per atom above measured ones, but those of Pt's alloys with Cr or Fe (CrPt₃, FePt, FePt₃ and Fe₃Pt) lay about as far below.", "r²SCAN can give a metal moments that are too large, or that the real one lacks, and can choose the wrong order."], "values": {"formation_energy_eV_per_atom": 0.051, "energy_above_hull_meV_per_atom": 88, "cohesive_energy_eV_per_atom": 3.84, "band_gap_eV": 0.0, "states_at_fermi_level_per_eV_per_atom": 0.61, "unenhanced_sommerfeld_coefficient_mJ_per_K2_per_mol_of_atoms": 1.44, "density_g_per_cm3": 7.71, "volume_Å3_per_atom": 12.34, "magnetic_order": "ferromagnetic", "kind_of_order_is_decided_in_this_method": true, "net_moment_μB_per_formula_unit": 13.67, "dimensions_of_bonding": 3, "is_polar": false, "nearest_neighbours_Å": {"Fe–Fe": 2.47, "Mn–Zn": 2.5}, "neighbours": {"Mn": "2 Zn at 2.50 Å and 12 Fe (6 at 2.54 and 6 at 2.87 Å)", "Fe1": "5 Fe (1 at 2.47, 3 at 2.49 and 1 at 2.53 Å), 3 Mn at 2.54 Å and 3 Zn at 2.89 Å", "Fe2": "5 Fe (1 at 2.47, 3 at 2.49 and 1 at 2.53 Å), 3 Zn at 2.55 Å and 3 Mn at 2.87 Å", "Zn": "2 Mn at 2.50 Å and 12 Fe (6 at 2.55 and 6 at 2.89 Å)"}, "lowest_mixture_of_other_formulas": [{"formula": "Fe", "share_of_atoms": 0.667}, {"formula": "MnZn", "space_group": "Pm-3m", "share_of_atoms": 0.333, "formation_energy_eV_per_atom": -0.111, "structure_is_from": "the Materials Project"}], "energy_above_that_mixture_meV_per_atom": 88}, "structure": {"cell": {"a": 4.137, "c": 4.996}, "sites": [["Mn", "1a", 0, 0, 0], ["Fe", "2d", "1/3", "2/3", 0.1759], ["Fe", "2d", "1/3", "2/3", 0.6817], ["Zn", "1b", 0, 0, 0.5]], "relaxed_in": "r²SCAN", "before_relaxation": {"source": "a calculated one from the Alexandria database", "space_group": "P-3m1", "cell": {"a": 4.066, "c": 5.004}, "sites": [["Mn", "1a", 0, 0, 0], ["Fe", "2d", "1/3", "2/3", 0.1762], ["Fe", "2d", "1/3", "2/3", 0.6853], ["Zn", "1b", 0, 0, 0.5]]}}, "run_times": {"relaxation_and_ground_state": ["The learned potential PET-OMat, first guess at the structure, which DFT may not use (6 atoms): 10 s on 4 vCPUs (AMD EPYC).", "r²SCAN single point, 14 runs (spin-polarised): from 6 s (6 atoms, 144 k-points) to 28 s (12 atoms, 400 k-points, light settings) on 4 vCPUs (Intel Xeon), summing to 4.5 min.", "r²SCAN single point, 11 runs (spin-polarised): from 8 s (12 atoms, 432 k-points, light settings) to 94 s (24 atoms, 300 k-points) on 16 vCPUs, summing to 4.4 min.", "r²SCAN relaxation, 4 runs (spin-polarised): from 15 s (6 atoms, 486 k-points, 8 steps) to 72 s (24 atoms, 144 k-points, 6 steps) on 16 vCPUs (Intel Xeon), summing to 2.6 min.", "r²SCAN single point (6 atoms, 800 k-points, spin-polarised, light settings): 29 s on 4 vCPUs (Intel Xeon).", "r²SCAN single point with band energies (6 atoms, 1,152 k-points, bands at 330 k-points, spin-polarised): 14 s on 16 vCPUs (Intel Xeon).", "Together these used 2.3 vCPU-hours."]}}